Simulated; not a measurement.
{"formula": "ZrNiBi", "space_group": "F-43m", "property": "dilute substitutional solute", "of": {"solute": "Si"}, "method": {"name": "r²SCAN supercell, relaxed in a fixed cell and corrected for its strain", "program": "dft", "known_error": "In pure non-magnetic metals, plain r²SCAN missed 22 measured heats of solution by 0.13 eV on average and up to 0.5, 32 changes of volume by 0.6 Å³ and up to 3.8, with transition metals' the worst, and 18 bindings with a vacancy by 0.07 eV and up to 0.2, and all three heats at saturation were 0.3 to 0.7 eV too high; no compound was checked."}, "notes": ["One atom of Si took the place of one of Bi or Zr or Ni in a supercell of 48 atoms that repeats every 10.8 Å, and the atoms were relaxed in the fixed cell. Each of three unlike sites was calculated.", "The values leave out spin–orbit coupling.", "The remaining notes are on the crystal's structure and ground state.", "A real form can lie above another if it is made at high pressure or temperature. DFT can also misrank two forms, as r²SCAN puts rutile above anatase, and hcp Co above bcc."], "structure": {"cell": {"a": 6.24}, "sites": [["Zr", "4a", 0, 0, 0], ["Ni", "4c", 0.25, 0.25, 0.25], ["Bi", "4b", 0.5, 0.5, 0.5]], "relaxed_in": "r²SCAN", "starting_structure": "a calculated one from the Materials Project"}, "values": {"replaces": "Bi", "heat_of_solution_from_its_element_eV": -1.84, "chemical_potential_of_the_replaced_atom_for_that_heat_from_its_element_eV": -0.38, "heat_of_solution_at_saturation_eV": 0.01, "change_of_volume_Å3_per_solute_atom": -11.6}, "ground_state": {"method": "r²SCAN", "program": "dft", "energy_above_hull_meV_per_atom": 88, "magnetic_order": "none"}, "notes_on_the_results": {"notes": ["Its heat of solution on Bi is −1.84 eV, counted from Si (space group Fd-3m), so dissolving it gives off heat. By these energies the host lies above a mixture of other phases, and so can't grow in equilibrium. The conditions that those would set stand in for its growth, with a chemical potential, counted from the element at 0 K, of −0.38 eV for Bi. The heat would be 0.83 eV on Zr and 1.91 eV on Ni. At saturation the heat on Bi is 0.01 eV, with chemical potentials, counted from the elements at 0 K, of −1.86 eV for Si and −0.38 eV for Bi, in equilibrium with solid ZrNi₃ from the Materials Project, solid Zr₅NiBi₃ (structure by analogy), solid Zr₃Ni₄Bi₄ from OQMD and solid Zr₆Ni₁₆Si₇ from the Materials Project. That heat depends on how stable solid Zr₅NiBi₃ and solid Zr₃Ni₄Bi₄ really are, for which only a predicted structure was used. With little or no cost even then, it may dissolve far beyond the dilute limit, or form a compound that isn't listed. The host lies 88 meV per atom above its competing phases of other formulas, and is taken as level with them for the chemical potentials, which is a convention: setting them by the host and some of those phases could move a heat by many times that much.", "With the Si on Bi, relaxing moves the nearest atoms: 4 Ni by 0.21 Å inwards; 6 Zr by 0.14 Å inwards. The Si stays on the site, and as nearest neighbours has 4 Ni at 2.50 Å and 6 Zr at 2.98 Å. By the cell's stress and the host's bulk modulus, each atom of Si would shrink the crystal by 11.6 Å³, or 57% of a mean atom's volume. For the fixed cell's strain, 0.03 eV has been taken off its energy there. This state has no moments, and no run started with one on the solute.", "On Zr the Si would change the volume by −3.4 Å³, and has 4 Ni at 2.58 Å and 6 Bi at 3.08 Å. On Ni it would change the volume by +12.9 Å³, and has 4 Zr at 2.57 Å and 4 Bi at 2.88 Å.", "No site between the atoms was calculated. Each cell was relaxed again after the Si had been pushed 0.3 Å off its place, so that no symmetry could hold it. That gained no more than 0.02 eV. A lower form may still have been missed. Zero-point motion and the entropy of vibrations are left out.", "The remaining notes are on the crystal's structure and ground state.", "Another structure of this formula, one from Alexandria in space group Pmma, lies 43 meV per atom below the crystal."]}, "run_times": {"this_property": ["Choice of a supercell: 3 s on 16 vCPUs (AMD EPYC).", "r²SCAN single point, 3 runs (3 atoms, 3,456 k-points): 13 to 17 s each on 4 vCPUs (Intel Xeon), summing to 46 s.", "r²SCAN single point, 6 runs (48 atoms): from 23 s (3×3×3 k-mesh, spin-polarised) to 2.5 min (6×6×6 k-mesh) on 16 vCPUs, summing to 7.2 min.", "r²SCAN relaxation in a fixed cell, 9 runs (48 atoms, 3×3×3 k-mesh): from 14 s (4 steps) to 3.0 min (5 steps) on 16 vCPUs, summing to 8.6 min.", "Together these used 4.3 vCPU-hours.", "Its runs, timed or not, include those on the perfect crystal, but not any shared ones behind its elements' energies and its competing phases."]}}